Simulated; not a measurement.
{"formula": "NaPdZr2F11", "space_group": "C2/m", "property": "phonon spectrum", "method": {"name": "harmonic phonons by finite displacements in r²SCAN", "program": "Our DFT code for the forces and phonopy 4.13 for the interpolation, with our own scripts for the force constants and sums", "known_error": "In our tests of r²SCAN, 11 of 136 crystals with a measured structure had an imaginary mode, and in 7 crystals whose lowest mode was at 20i to 73i cm⁻¹, VASP's lay within 9 cm⁻¹ of it."}, "notes": ["The force constants are from frozen waves at 8 distinct wavevectors, on a superlattice that is at least 11 Å across.", "Its magnetic state has less symmetry than its space group, as has any distortion that comes with it, which can split modes, and where it makes two kinds of one named point, the softer is listed.", "The LO–TO splitting is from Born charges and ε∞ found by perturbation theory in our DFT code with PBEsol+U, on the crystal as relaxed in PBEsol+U, with a U of 3.5 eV on Pd, so the longitudinal modes and the highest frequency are less sure than the rest.", "The optical frequencies at Γ are without the shift of the longitudinal modes.", "The zone's boundary is listed only where a wave doubles the cell.", "The dispersion's lines are in the reciprocal axes of the conventional cell, and run from Γ up to the wave that doubles the primitive cell. A point with * is interpolated, which is least sure for the lowest branches, and can make a real mode imaginary. At ζ = 0 the longitudinal modes have their shift for that direction. The moments make some equivalent directions unlike. Each line is only one of those, and its indices don't say which.", "A negative frequency is an imaginary one.", "Wavevectors q are in the reciprocal axes of the conventional cell.", "The remaining notes are on the crystal's structure and ground state.", "r²SCAN can choose the wrong magnetic order, or give one to a crystal that really has none."], "caution": "Some of these results are doubtful; see the notes after them.", "values": {"has_imaginary_modes": true, "most_imaginary_frequency_cm-1": -46, "most_imaginary_at": "q = (1/2, 1/2, 1/2)", "highest_frequency_cm-1": 663, "optical_frequencies_at_gamma_cm-1": [-32, 4, 63, 76, 81, 87, 113, 115, 117, 126, 131, 141, 157, 170, 172, 183, 188, 202, 208, 214, 229, 230, 246, 259, 266, 266, 278, 318, 329, 385, 392, 393, 444, 449, 468, 471, 492, 511, 545, 580, 609, 620], "highest_longitudinal_frequency_at_gamma_cm-1": 663, "frequencies_at_zone_boundary_cm-1": {"q = (1/2, 1/2, 1/2)": [-46, 50, 65, 66, 72, 80, 82, 90, 101, 104, 121, 123, 125, 137, 150, 156, 170, 188, 192, 198, 204, 210, 211, 213, 224, 250, 266, 267, 276, 277, 291, 316, 388, 406, 409, 426, 461, 480, 488, 513, 540, 562, 598, 614, 621], "q = (1/2, 1/2, 0)": [-35, 29, 64, 71, 76, 80, 85, 102, 106, 109, 111, 120, 120, 130, 142, 142, 154, 172, 186, 195, 198, 204, 209, 218, 229, 243, 258, 259, 263, 296, 326, 331, 384, 398, 399, 448, 469, 475, 477, 515, 535, 537, 608, 615, 632], "q = (1, 0, 0)": [-32, 36, 43, 56, 69, 87, 92, 93, 97, 108, 112, 116, 127, 131, 145, 153, 164, 170, 175, 178, 195, 201, 212, 212, 230, 245, 259, 274, 275, 304, 321, 330, 385, 393, 399, 445, 450, 467, 494, 510, 531, 564, 581, 612, 620], "q = (0, 0, 1/2)": [21, 36, 41, 48, 56, 59, 85, 85, 92, 100, 109, 118, 129, 147, 147, 149, 163, 187, 201, 202, 207, 213, 227, 229, 231, 242, 262, 262, 271, 299, 299, 306, 385, 391, 432, 449, 462, 466, 487, 496, 511, 585, 597, 617, 628], "q = (1, 0, 1/2)": [21, 43, 64, 85, 86, 88, 97, 104, 107, 113, 114, 119, 120, 126, 136, 146, 146, 164, 188, 192, 195, 210, 212, 212, 246, 263, 265, 278, 283, 286, 298, 308, 390, 391, 413, 431, 450, 466, 489, 513, 548, 549, 593, 608, 634]}, "dispersion_cm-1": {"(ζ, 0, 0)": {"ζ = 0": [-32, 0, 0, 0, 4, 63, 76, 81, 87, 113, 115, 117, 126, 131, 141, 157, 170, 172, 183, 193, 202, 208, 226, 229, 242, 246, 259, 266, 266, 278, 318, 329, 385, 392, 393, 444, 449, 468, 471, 511, 511, 580, 609, 616, 663], "ζ = 1/2*": [-28, 31, 34, 48, 65, 70, 76, 101, 102, 103, 108, 120, 121, 130, 138, 139, 164, 168, 179, 187, 202, 206, 217, 229, 246, 254, 262, 268, 271, 276, 321, 329, 386, 395, 395, 445, 448, 468, 481, 506, 532, 554, 601, 620, 642], "ζ = 1": [-32, 36, 43, 56, 69, 87, 92, 93, 97, 108, 112, 116, 127, 131, 145, 153, 164, 170, 175, 178, 195, 201, 212, 212, 230, 245, 259, 274, 275, 304, 321, 330, 385, 393, 399, 445, 450, 467, 494, 510, 531, 564, 581, 612, 620]}, "(0, ζ, 0)": {"ζ = 0": [-32, 0, 0, 0, 4, 63, 76, 81, 88, 115, 116, 117, 126, 131, 157, 166, 170, 172, 186, 188, 202, 209, 214, 229, 230, 246, 259, 266, 267, 278, 318, 332, 385, 393, 395, 449, 468, 471, 492, 511, 545, 580, 586, 609, 620], "ζ = 1/2*": [-38, 50, 58, 70, 71, 80, 90, 95, 100, 107, 108, 122, 128, 133, 138, 150, 160, 179, 182, 199, 204, 206, 213, 217, 218, 222, 229, 261, 291, 297, 325, 332, 383, 398, 399, 449, 463, 474, 490, 515, 552, 553, 585, 616, 617], "ζ = 1": [-32, 36, 43, 56, 69, 87, 92, 93, 97, 108, 112, 116, 127, 131, 145, 153, 164, 170, 175, 178, 195, 201, 212, 212, 230, 245, 259, 274, 275, 304, 321, 330, 385, 393, 399, 445, 450, 467, 494, 510, 531, 564, 581, 612, 620]}, "(0, 0, ζ)": {"ζ = 0": [-16, 0, 0, 0, 4, 68, 76, 81, 87, 113, 115, 117, 131, 141, 144, 157, 172, 177, 183, 195, 202, 208, 216, 229, 233, 246, 259, 266, 269, 303, 318, 329, 385, 392, 428, 444, 468, 471, 482, 498, 511, 580, 605, 609, 625], "ζ = 1/4*": [8, 24, 29, 34, 61, 69, 76, 77, 93, 98, 104, 123, 132, 143, 146, 158, 162, 184, 191, 191, 208, 210, 222, 228, 232, 255, 256, 266, 268, 301, 306, 318, 387, 390, 430, 446, 465, 467, 485, 497, 511, 582, 600, 614, 627], "ζ = 1/2": [21, 36, 41, 48, 56, 59, 85, 85, 92, 100, 109, 118, 129, 147, 147, 149, 163, 187, 201, 202, 207, 213, 227, 229, 231, 242, 262, 262, 271, 299, 299, 306, 385, 391, 432, 449, 462, 466, 487, 496, 511, 585, 597, 617, 628]}}, "density_of_states": {"bin_width_cm-1": 40, "percent_of_modes": [1, 9, 13, 11, 10, 10, 8, 5, 2, 5, 3, 6, 5, 3, 2, 5, 0], "percent_imaginary": 2.1}, "mean_frequency_cm-1": null, "zero_point_energy_meV_per_atom": null, "vibrational_entropy_J_per_K_mol_atoms": null, "isochoric_heat_capacity_J_per_K_mol_atoms": null}, "structure": {"cell": {"a": 9.29, "b": 6.86, "c": 7.857, "beta": 116.05}, "sites": [["Na", "2a", 0, 0, 0], ["Pd", "2c", 0, 0, 0.5], ["Zr", "4i", 0.4995, 0, 0.2308], ["F", "2d", 0, 0.5, 0.5], ["F", "4g", 0, 0.3316, 0], ["F", "4i", 0.2589, 0, 0.652], ["F", "4i", 0.265, 0, 0.1072], ["F", "8j", 0.0097, 0.2098, 0.2995]], "relaxed_in": "r²SCAN", "starting_structure": "a measured one from the Crystallography Open Database"}, "ground_state": {"method": "r²SCAN", "program": "our DFT code", "energy_above_hull_meV_per_atom": 12, "magnetic_order": "antiferromagnetic"}, "notes_on_the_results": {"notes": ["There are imaginary modes at 6 of the 8 wavevectors that were calculated. The lowest calculated mode is 46i cm⁻¹ at q = (1/2, 1/2, 1/2). It has 83% of its kinetic energy on Na and 16% on F, and moves the atoms mostly along c. Na moves furthest. So the crystal would distort at 0 K, unless zero-point motion prevents it. Heat can make such a structure stable, which harmonic phonons can't show.", "The sums over the modes don't count as values, since they need every mode to be real. With every imaginary mode, which is 2.1% of all, taken as a real one of the same size, the sums over the zone give a mean frequency of 261 cm⁻¹, a zero-point energy of 48.6 meV per atom, and at 298 K an entropy of 27.7 and a heat capacity of 21.2 J/(K·mol of atoms). The lowest gap in the spectrum runs from 332 to 383 cm⁻¹.", "The forces are those of its calculated antiferromagnetic order at 0 K.", "The remaining notes are on the crystal's structure and ground state.", "Without a U, the gap in r²SCAN of a compound with moments on an open d shell can be several times too narrow."]}, "run_times": {"this_property": ["Our DFT code, r²SCAN single point, 226 runs (spin-polarised): from 27 s (30 atoms, 48 k-points) to 3.2 min (60 atoms, 24 k-points) on 16 vCPUs, summing to 3.9 h.", "Our DFT code, PBEsol+U single point, 2 runs (30 atoms, spin-polarised): 11 s (24 k-points) and 27 s (96 k-points) on 16 vCPUs (AMD EPYC).", "Our DFT code, PBEsol+U relaxation (30 atoms, 24 k-points, spin-polarised, 6 steps): 21 s on 16 vCPUs (AMD EPYC).", "Our DFT code, PBEsol+U single point with band energies, 2 runs (30 atoms, 96 k-points, spin-polarised): 38 s (bands at 66 k-points) and 45 s (bands at 117 k-points) on 16 vCPUs (AMD EPYC).", "Our DFT code, PBEsol+U DFPT permittivity and Born charges with their ground state (30 atoms, 45 k-points, further k-points of its own for the field's response, spin-polarised): 66 s on 16 vCPUs (AMD EPYC).", "phonopy, phonon spectrum and thermal properties from given force constants (15 atoms): 7 s on 4 vCPUs (AMD EPYC).", "phonopy, phonon density of states from given force constants (15 atoms): 4 s on 4 vCPUs (AMD EPYC).", "phonopy, phonon dispersion from given force constants (15 atoms): 2 s on 4 vCPUs (AMD EPYC).", "Together these used 63 vCPU-hours."]}}